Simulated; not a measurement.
{"formula": "Fr3TeF8", "space_group": "I-42m", "property": "relaxed structure and formation energy", "method": {"name": "r²SCAN", "program": "dft", "known_error": "On oxides and halides in our tests, it missed measured formation enthalpies by 0.07 eV per atom and volumes by 1% on average."}, "notes": ["A learned potential took the relaxation's first steps, and DFT finished it. No distortion of lower symmetry was looked for, except any that an order of spins or orbitals brings, so the crystal may be unstable against one.", "The values with spin–orbit coupling rest on a further run, with no atom moved and the spins started along c. All the others leave it out.", "The hull is built from a list of measured and predicted phases of these elements, in the same method. Most of those were relaxed by a learned potential and then loosely by DFT, which in a few left the potential's cell as it was.", "A label such as Fr1 counts that element's sites, in the structure's order.", "Our list of phases has no other structure of this formula, so none was compared.", "Nearly all the compounds of Fr from which the hull is built are copies of like elements' compounds, so a missing competing phase is likelier than usual.", "Francium has no stable isotope, so this crystal is radioactive.", "Its gap is called direct or indirect in the zone of the magnetic cell, which is twice as large as the crystal's primitive cell and folds its bands.", "r²SCAN can choose the wrong magnetic order, or give one to a crystal that really has none."], "caution": "Some of these results are doubtful; see the notes after them.", "structure": {"cell": {"a": 7.368, "c": 9.295}, "sites": [["Fr", "2a", 0, 0, 0], ["Fr", "4d", 0, 0.5, 0.25], ["Te", "2b", 0, 0, 0.5], ["F", "8i", 0.118, 0.118, 0.3165], ["F", "8i", 0.1903, 0.1903, 0.5643]], "relaxed_in": "r²SCAN", "before_relaxation": {"source": "a guess, made by putting other elements into another crystal's structure, with its cell estimated from like compounds, by learned potentials and a fit to DFT's volumes", "space_group": "I-42m", "cell": {"a": 7.332, "c": 9.489}, "sites": [["Fr", "2a", 0, 0, 0], ["Fr", "4d", 0, 0.5, 0.25], ["Te", "2b", 0, 0, 0.5], ["F", "8i", 0.1207, 0.1207, 0.3166], ["F", "8i", 0.1963, 0.1963, 0.5644]]}}, "values": {"formation_energy_eV_per_atom": -2.522, "energy_above_hull_meV_per_atom": 14, "band_gap_eV": 0.5, "gap_is_direct": false, "least_direct_gap_eV": 0.6, "density_g_per_cm3": 6.24, "volume_Å3_per_atom": 21.02, "magnetic_order": "antiferromagnetic", "kind_of_order_is_decided_in_this_method": true, "net_moment_μB_per_formula_unit": 0.0, "formation_energy_with_spin_orbit_eV_per_atom": -2.516, "band_gap_with_spin_orbit_eV": 0.49, "dimensions_of_bonding": 3, "is_polar": false, "nearest_neighbours_Å": {"Te–F": 2.07, "Fr–F": 3.01}, "neighbours": {"Fr1": "8 F (4 at 3.19 and 4 at 3.28 Å)", "Fr2": "8 F (4 at 3.01 and 4 at 3.19 Å) [4 more F at 3.96 Å]", "Te": "8 F (4 at 2.07 and 4 at 2.10 Å) [TeF₈ triangular dodecahedron]", "F1": "1 Te at 2.10 Å and 3 Fr (2 at 3.01 and 1 at 3.19 Å)", "F2": "1 Te at 2.07 Å and 3 Fr (2 at 3.19 and 1 at 3.28 Å)"}, "lowest_mixture_of_other_formulas": [{"formula": "FrF", "space_group": "Fm-3m", "share_of_atoms": 0.417, "formation_energy_eV_per_atom": -2.761, "structure_is_by_analogy": true}, {"formula": "TeF6", "space_group": "Pnma", "share_of_atoms": 0.292, "formation_energy_eV_per_atom": -2.186, "structure_is_from": "the Materials Project"}, {"formula": "FrTeF5", "space_group": "Pnma", "share_of_atoms": 0.292, "formation_energy_eV_per_atom": -2.564, "structure_is_by_analogy": true}], "energy_above_that_mixture_meV_per_atom": 14}, "notes_on_the_results": {"notes": ["The formation energy is relative to bcc Fr (a calculated form, as the solid has never been made), trigonal Te and F₂ molecules.", "The relaxed crystal is itself among the listed phases, one built by analogy with a form of Cs₃TeF₈.", "In r²SCAN, a gap as narrow as this crystal's is often half the real one, or less.", "By the formula's charges, its Te has a partly filled s shell, so in the real crystal those ions may split into two valences, and have no moments. In our tests the lowest forms of BaBiO₃, SrBiO₃ and BiO₂ had two Bi sites and no moments."]}, "run_times": {"relaxation_and_ground_state": ["The learned potential PET-MAD, first guess at the structure, which DFT may not use (12 atoms): 12 s on 4 vCPUs (AMD EPYC).", "r²SCAN single point, 4 runs (12 atoms): from 27 s (5×5×5 k-mesh, light settings) to 74 s (128 k-points, spin-polarised, light settings) on 4 vCPUs (Intel Xeon), summing to 3.8 min.", "r²SCAN single point, 6 runs (spin-polarised): from 24 s (24 atoms, 64 k-points, light settings) to 1.9 min (24 atoms, 192 k-points) on 16 vCPUs (Intel Xeon), summing to 7.0 min.", "r²SCAN relaxation (12 atoms, 192 k-points, spin-polarised, 7 steps): 3.0 min on 16 vCPUs (Intel Xeon).", "r²SCAN single point with band energies, 3 runs (24 atoms, spin-polarised): from 75 s (36 k-points, bands at 11 k-points) to 6.0 min (192 k-points, bands at 48 k-points) on 16 vCPUs (Intel Xeon), summing to 11 min.", "r²SCAN+SOC single point with band energies (24 atoms, 36 k-points, bands at 11 k-points): 6.9 min on 16 vCPUs (Intel Xeon).", "Together these used 7.8 vCPU-hours."]}}